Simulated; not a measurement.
{"formula": "La5Ir2", "space_group": "C2/c", "property": "Mössbauer parameters", "of": {"nucleus": "193Ir"}, "method": {"name": "r²SCAN", "program": "dft", "known_error": "These runs use the DFT code's usual PAW data, as the ground state did."}, "notes": ["The hyperfine field rests on the calculated magnetic order, leaves out its orbital and dipolar parts, which can be as large, and isn't given as a value. It has hardly been tested at this nucleus, and may be several times off.", "Spin–orbit coupling is left out, which can move the gradients at and beside Ir. In our tests it moved some heavy elements' by next to nothing, and Bi's in Bi₂Se₃ by over half.", "The gradients are those of the magnetic state, whose order, uneven filling of the orbitals or slight distortion can give a site a gradient or an asymmetry that the structure's symmetry forbids."], "caution": "The crystal's structure or ground state is in some doubt; see the notes after the results.", "values": {"sites": {"Ir": {"isomer_shift_mm_per_s": 2.84, "quadrupole_splitting_mm_per_s": 4.56, "Vzz_1e21_V_per_m2": 28.0, "asymmetry": 0.59, "Vzz_axis": "towards a neighbouring La", "contact_hyperfine_field_T": null}}}, "structure": {"cell": {"a": 17.014, "b": 6.845, "c": 7.393, "beta": 94.97}, "sites": [["La", "4e", 0, 0.0736, 0.25], ["La", "8f", 0.0912, 0.3935, 0.9095], ["La", "8f", 0.2157, 0.064, 0.3294], ["Ir", "8f", 0.1126, 0.2097, 0.5812]], "relaxed_in": "r²SCAN", "starting_structure": "a calculated one from the Materials Project"}, "ground_state": {"method": "r²SCAN", "program": "dft", "energy_above_hull_meV_per_atom": 0, "magnetic_order": "ferromagnetic", "kind_of_order_is_decided_in_this_method": false}, "notes_on_the_results": {"notes": ["The parameters are for atoms at rest. Velocities are for the γ ray of 73 keV. The splitting has the sign of eQVzz, for the ground level's tabulated quadrupole moment Q of +751 mb (Stone, IAEA, INDC(NDS)-0833, 2021).", "At Ir the calculation gives a contact hyperfine field of +2.0 T, counted as positive along the crystal's net spin moment.", "By Löwdin's projections in the DFT code, Ir's d orbitals hold 8.05 electrons, and dxy + dx²−y² − (dxz + dyz)/2 − dz² is +0.05, with z along the axis of Vzz. These counts move charge from anions to cations, so they compare only between sites with like neighbours, and to about 0.03 electron. A positive imbalance makes Vzz more positive, but uneven p orbitals, which aren't counted, often outweigh it.", "The isomer shift is against Ir metal, from the density at the nucleus by a straight line that is fitted to the measured shifts of 7 sites. So few sites make the known error itself unsure, and five of them are complex ions, which we calculated in salts of our own choice.", "The remaining notes are on the crystal's structure and ground state.", "The magnetic order is undecided, since the lowest states are too close to rank with confidence. DFT often gives a metal weak moments that the real one lacks, so this one's may not be real."]}, "run_times": {"this_property": ["r²SCAN single point with electric field gradients (14 atoms, 480 k-points, spin-polarised): 6.5 min on 16 vCPUs (Intel Xeon).", "r²SCAN single point with electric field gradients on a coarser k-mesh as a check (14 atoms, 200 k-points, spin-polarised): 2.2 min on 16 vCPUs (Intel Xeon).", "r²SCAN single point (14 atoms, 200 k-points, spin-polarised): 94 s on 16 vCPUs (AMD EPYC).", "Together these used 2.7 vCPU-hours."]}}